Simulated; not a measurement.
{"formula": "WO(PO4)", "space_group": "Pna2_1", "property": "surface energy and band edges", "of": {"face": "(1 0 0)", "termination": "O, with P at 1.48 Å beneath it as cut"}, "method": {"name": "r²SCAN+U (U = 3 eV on W) on a slab, with HSE06 for the band edges that are marked so", "program": "dft", "known_error": "Magnets with a gap are untested, and on ten faces of other crystals ionisation energies were on average 0.8 eV too low in r²SCAN and 0.4 eV off in HSE06, and up to 1.7 and 1.1 too low. No slab in those tests had a U."}, "notes": ["Those differ slightly, which adds to the error of any difference between the runs, and can by itself fail a check.", "The slab was started in the crystal's magnetic order, and no other was tried at the face.", "The band edges are the crystal's own, and leave out the face's states in the gap.", "The moments are sizes, for each element's outermost atoms, however deep those lie. Each is within a sphere whose radius is about 0.4 of its atom's shortest bond, so a change in that bond at the face changes the value by that alone.", "The cut isn't flat, but goes round some atoms.", "The cut breaks 5.8 W–O (2.00 Å) bonds per nm², for the two new faces together.", "In the slab's middle, the orbitals that have a U started from the crystal's own filling. Near its faces they went on from a thinner slab's, which had started from that too. The free atoms were slightly shaken. The outer ions' other fillings weren't searched, and one may lie lower.", "The slab is bare and stoichiometric. A learned potential (PET-OMat) chose its cut and starting positions, from which r²SCAN+U relaxed it, with its middle held. A reconstruction may have been missed.", "The values leave out spin–orbit coupling.", "The remaining notes are on the crystal's structure and ground state.", "A real form can lie above another if it is made at high pressure or temperature. DFT can also misrank two forms, as r²SCAN puts rutile above anatase, and hcp Co above bcc.", "The gap in r²SCAN+U may be too narrow, but a U on Mo or W can also open a gap in a crystal that is really a metal.", "The magnetic orders were compared without spin–orbit coupling, which is strong on W, and can change which is lowest.", "r²SCAN+U can choose the wrong magnetic order, or give one to a crystal that really has none.", "A U can give moments to a compound with one d electron that really has none, as it does the metal SrVO₃, and VO₂, whose ions really pair."], "caution": "Some of these results are doubtful; see the notes after them.", "structure": {"cell": {"a": 11.301, "b": 6.602, "c": 5.256}, "sites": [["W", "4a", 0.0614, 0.1677, 0], ["P", "4a", 0.1558, 0.47, 0.4925], ["O", "4a", 0.0073, 0.0212, 0.3052], ["O", "4a", 0.0868, 0.667, 0.5157], ["O", "4a", 0.119, 0.3219, 0.7007], ["O", "4a", 0.1328, 0.3709, 0.2321], ["O", "4a", 0.213, 0.0133, 1.0199]], "relaxed_in": "r²SCAN+U (U = 3 eV on W)", "starting_structure": "a measured one from the Crystallography Open Database", "slab": {"atoms": 56, "thickness_A": 22.6, "surface_cell": {"a": 5.26, "b": 6.6, "gamma": 90.0}}}, "values": {"surface_energy_J_per_m2": 1.08, "ionisation_energy_eV": 8.08, "electron_affinity_eV": 7.11, "ionisation_energy_hse06_eV": 7.96, "electron_affinity_hse06_eV": 7.17, "gap_at_face_eV": 0.86, "filled_surface_states_above_valence_top_eV": 0.11, "tensile_surface_stress_averaged_over_directions_N_per_m": 0.7, "outer_atoms_move_out_from_slab_middle_A": {"O": 0.06}, "moment_within_spheres_of_topmost_atoms_μB": {"W": 0.42}, "their_moment_within_spheres_in_the_crystal_μB": {"W": 0.41}}, "ground_state": {"method": "r²SCAN+U", "program": "dft", "energy_above_hull_meV_per_atom": 6, "magnetic_order": "ferromagnetic"}, "notes_on_the_results": {"notes": ["In HSE06 the crystal and the slab may have their open shells in different states, so its band edges are less sure.", "The remaining notes are on the crystal's structure and ground state.", "The crystal lies 6 meV per atom above another structure of this formula, one from the Materials Project in space group P2_12_12_1."]}, "run_times": {"this_property": ["The learned potential PET-OMat, first guess at the structure, which DFT may not use (28 atoms): 13 s on 4 vCPUs (Intel Xeon).", "The learned potential PET-OMat, screening and relaxations of candidate slabs, 4 runs: from 2.7 min (at most 96 atoms, 1 face) to 10 min (at most 96 atoms, 9 faces) on 16 vCPUs, summing to 24 min.", "r²SCAN+U relaxation in a fixed cell, 9 runs (spin-polarised): from 69 s (28 atoms, 20 k-points, cell with vacuum, 8 steps) to 6.5 min (84 atoms, 10 k-points, cell with vacuum, 15 steps) on 16 vCPUs (AMD EPYC), summing to 27 min.", "r²SCAN+U single point, 11 runs (spin-polarised): from 26 s (28 atoms, 108 k-points) to 2.9 min (84 atoms, 18 k-points, cell with vacuum) on 16 vCPUs (AMD EPYC), summing to 13 min.", "r²SCAN+U single point with band energies, 3 runs (spin-polarised): from 25 s (28 atoms, 64 k-points, bands at 1 k-point) to 4.5 min (84 atoms, 18 k-points, bands at 22 k-points, cell with vacuum) on 16 vCPUs (AMD EPYC), summing to 8.3 min.", "r²SCAN+U single point with band energies (28 atoms, 16 k-points, bands at 1 k-point, spin-polarised): 33 s on 4 vCPUs (AMD EPYC).", "HSE06 single point with band energies (28 atoms, 16 k-points, bands at 2 k-points, spin-polarised): 90 s on 16 vCPUs (AMD EPYC).", "PBEsol+U single point, 2 runs (28 atoms, 8 k-points, spin-polarised): 12 to 14 s each on 4 vCPUs (AMD EPYC).", "PBEsol+U search for the lowest filling of the orbitals (28 atoms, 8 k-points, spin-polarised, light settings): 2.1 min on 4 vCPUs (AMD EPYC).", "HSE06 single point with band energies (28 atoms, 16 k-points, bands at 2 k-points, spin-polarised): 3.7 min on 16 vCPUs (AMD EPYC).", "HSE06 single point (28 atoms, 12 k-points, spin-polarised, cell with vacuum): 27 min on 16 vCPUs (AMD EPYC).", "HSE06 single point, unfinished (56 atoms, 8 k-points, spin-polarised, cell with vacuum): 6.3 h on 16 vCPUs (AMD EPYC).", "Together these used 128 vCPU-hours.", "These runs were for 4 cuts of its faces together."]}}